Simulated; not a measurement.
{"formula": "GdGa3(BO3)4", "space_group": "R32", "property": "refractive index and optical absorption", "method": {"name": "r²SCAN by independent particles, moved to HSE06's gap, without excitons, local fields, phonons or spin–orbit coupling", "program": "dft", "known_error": "We have no test on magnets, and in our tests on 54 other crystals with direct gaps over 1.2 eV, it missed the refractive index measured below the gap by 3% on average."}, "notes": ["In a magnet one shift for all transitions is crude, and those within an ion's own shell, which colour many such crystals, are missing. r²SCAN misplaces the f levels of Gd, so the transitions from or to them are unreliable.", "The onsets share the error of HSE06's gap. In our tests on 19 crystals other than halides to which it gave over 6 eV, HSE06 missed the measured gap, mostly an edge of absorption, by 0.65 eV on average, and was usually too narrow.", "Coordinates of k are in the reciprocal axes of the conventional cell.", "The remaining notes are on the crystal's structure and ground state.", "The gap in r²SCAN is typically 20 to 30% too narrow, by our tests.", "r²SCAN can choose the wrong magnetic order, or give one to a crystal that really has none."], "caution": "The crystal's structure or ground state is in some doubt; see the notes after the results.", "values": {"refractive_index_at_long_wavelengths": 1.73, "electronic_permittivity": 2.98, "refractive_index_at_589_nm": 1.74, "refractive_index_at_589_nm_by_polarisation": {"across c": 1.76, "along c": 1.7}, "birefringence_at_long_wavelengths": 0.057, "birefringence_at_589_nm": 0.059, "abbe_number": 86, "onset_of_direct_absorption_at_1_per_μm_eV": 7.09, "onset_above_band_gap_eV": 0.4, "onset_of_direct_absorption_at_10_per_μm_eV": 8.97, "direct_absorption_at_589_nm_per_μm": 0, "efficiency_of_an_ideal_solar_cell_0.5_μm_thick_by_direct_absorption_percent": 0.0}, "structure": {"cell": {"a": 9.471, "c": 7.46}, "sites": [["Gd", "3a", 0, 0, 0], ["Ga", "9d", 0.5516, 0, 0], ["B", "3b", 0, 0, 0.5], ["B", "9e", 0.4458, 0, 0.5], ["O", "9e", 0.5913, 0, 0.5], ["O", "9e", 0.8543, 0, 0.5], ["O", "18f", 0.0276, 0.2137, 0.185]], "relaxed_in": "r²SCAN", "starting_structure": "a calculated one from the Materials Project"}, "ground_state": {"method": "r²SCAN", "program": "dft", "energy_above_hull_meV_per_atom": 0, "magnetic_order": "ferromagnetic", "kind_of_order_is_decided_in_this_method": false}, "notes_on_the_results": {"notes": ["Every transition is moved up by 2.63 eV, which makes the least direct gap 6.96 eV, as in HSE06. The band gap in HSE06 is 6.69 eV, and without phonons nothing is absorbed between the two.", "The transition across r²SCAN's least direct gap, at the zone-boundary point k = (0, 1, 0.5), is forbidden or nearly so: its Kane energy 2|p|²/m is under 0.01 eV. No transition at that point up to 3.0 eV higher has a mean Kane energy of 1 eV.", "Some polarisation reaches 1 per μm at 7.08 eV, and at 7.44 eV all of them do, a spread of 0.36 eV. By axis, it is first reached at 7.08 eV across c and 7.44 eV along c. In between, the strongest absorption falls back to 1.5 per μm, at 7.40 eV.", "Up to 14 eV, the mean ε₂, smoothed by 0.1 eV, has a peak of 4.0 at 11.7 eV.", "The remaining notes are on the crystal's structure and ground state.", "The magnetic order is undecided, since the lowest states are too close to rank with confidence."]}, "run_times": {"this_property": ["HSE06 single point with band energies (20 atoms, 3×3×3 k-mesh, bands at 5 k-points, spin-polarised): 60 s on 16 vCPUs (Intel Xeon).", "r²SCAN single point with independent-particle optics (20 atoms, 256 k-points, 134 bands, k·p interpolation between the k-points, spin-polarised): 34 s on 16 vCPUs (Intel Xeon).", "r²SCAN single point with independent-particle optics (20 atoms, 256 k-points, 1 k-point for the optics, 43 empty bands, spin-polarised): 92 s on 16 vCPUs (Intel Xeon).", "Together these used 50 vCPU-minutes."]}}